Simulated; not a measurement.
{"formula": "Na2AlRh2O6", "space_group": "C2/m", "property": "a calculation that gave no result", "of": {"calculation": "magnetocrystalline anisotropy", "settings": {"functional": "r2SCAN", "self-consistent": false}}, "method": {"name": "magnetocrystalline anisotropy, for the crystal as relaxed in r²SCAN", "program": "dft"}, "notes": ["The remaining notes are on the crystal's structure and ground state.", "r²SCAN can choose the wrong magnetic order, or give one to a crystal that really has none."], "caution": "The crystal's structure or ground state is in some doubt; see the notes after the results.", "structure": {"cell": {"a": 5.252, "b": 8.632, "c": 5.66, "beta": 107.31}, "sites": [["Na", "4g", 0, 0.1774, 0], ["Al", "2c", 0, 0, 0.5], ["Rh", "4h", 0, 0.3413, 0.5], ["O", "4i", 0.2361, 0, 0.2997], ["O", "8j", 0.219, 0.1632, 0.6855]], "relaxed_in": "r²SCAN", "starting_structure": "a calculated one from the Alexandria database"}, "ground_state": {"method": "r²SCAN", "program": "dft", "energy_above_hull_meV_per_atom": 24, "magnetic_order": "antiferromagnetic", "kind_of_order_is_decided_in_this_method": false}, "notes_on_the_results": {"notes": ["The anisotropy is not settled, since second variation couldn't be solved, and self-consistent runs alone aren't made for an order of so low a symmetry. The finest k-mesh has 72 points, with a smearing of 0.05 eV.", "The remaining notes are on the crystal's structure and ground state.", "The magnetic order is undecided, since the lowest states are too close to rank with confidence.", "The gap depends on the order: in r²SCAN and on the same k-points, another state, with a net moment of 1.0 μB per formula unit, has a gap that is 0.24 eV narrower.", "Without a U, the gap in r²SCAN of a compound with moments on an open d shell can be several times too narrow.", "The ground state leaves out spin–orbit coupling, which is strong on Rh, and can change or remove the moments, and with them the order and any gap."]}, "run_times": {"this_calculation": ["r²SCAN single point with force-theorem magnetic anisotropy, stopped by an error (22 atoms, 72 k-points, spin-polarised): 74 s on 16 vCPUs (Intel Xeon).", "r²SCAN single point (22 atoms, 72 k-points, spin-polarised): 43 s on 16 vCPUs (Intel Xeon).", "pymatgen, Ewald sums of magnetic dipoles: 1 s on 4 vCPUs (Intel Xeon).", "Together these used 31 vCPU-minutes."]}}